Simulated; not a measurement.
{"formula": "Zr2CoIrBi2", "space_group": "Pm", "property": "spin–orbit splittings at the band edges", "method": {"name": "r²SCAN with spin–orbit coupling", "program": "dft", "known_error": "In our tests on 11 semiconductors with no atom heavier than tellurium, r²SCAN's split-off energies were typically 5% under the measured ones (in Carrier and Wei, arXiv:cond-mat/0403409), while its gaps are usually too narrow, and its spin splittings have had only one test against measurement (Sakano et al., arXiv:1205.3005)."}, "notes": ["The bands, and so the gap, were made self-consistent with spin–orbit coupling, with no atom moved.", "Coordinates of k are in the reciprocal axes of the conventional cell.", "The remaining notes are on the crystal's structure and ground state.", "r²SCAN puts the magnetic metals Cr, Fe and Co too low in energy beside many of their compounds, so one that has been made can seem unstable, most of all where that element is among its competing phases.", "Without spin–orbit coupling, the gap in r²SCAN of a compound of Pb, Bi or Po can be far wider than the real one, as it is in PbTe and Bi₂Te₃.", "With spin–orbit coupling a gap in r²SCAN is usually too narrow, so it needn't be nearer the real one than the gap without."], "caution": "Some of these results are doubtful; see the notes after them.", "structure": {"cell": {"a": 7.75, "b": 4.468, "c": 14.82, "beta": 99.89}, "sites": [["Zr", "1a", 0, 0, 0], ["Zr", "1a", 0.2449, 0, 0.7489], ["Zr", "1a", 0.4934, 0, 0.4922], ["Zr", "1a", 0.7517, 0, 0.2504], ["Zr", "1b", 0.2468, 0.5, 0.2509], ["Zr", "1b", 0.4946, 0.5, 0.9998], ["Zr", "1b", 0.7474, 0.5, 0.7481], ["Zr", "1b", 0.9971, 0.5, 0.492], ["Co", "1a", 0.0617, 0, 0.188], ["Co", "1a", 0.308, 0, 0.9374], ["Co", "1a", 0.8102, 0, 0.4324], ["Co", "1b", 0.3079, 0.5, 0.432], ["Ir", "1a", 0.5576, 0, 0.6834], ["Ir", "1b", 0.0587, 0.5, 0.6838], ["Ir", "1b", 0.5606, 0.5, 0.1872], ["Ir", "1b", 0.8104, 0.5, 0.9373], ["Bi", "1a", 0.1224, 0, 0.3718], ["Bi", "1a", 0.3618, 0, 0.1217], ["Bi", "1a", 0.6111, 0, 0.8751], ["Bi", "1a", 0.8684, 0, 0.614], ["Bi", "1b", 0.1324, 0.5, 0.8766], ["Bi", "1b", 0.3688, 0.5, 0.6146], ["Bi", "1b", 0.6246, 0.5, 0.3776], ["Bi", "1b", 0.8848, 0.5, 0.1286]], "relaxed_in": "r²SCAN", "starting_structure": "a calculated one from the Open Quantum Materials Database"}, "values": {"r²SCAN_gap_without_the_coupling_eV": 1.01, "r²SCAN_gap_with_the_coupling_eV": 0.85, "valence_top_at": "Γ", "conduction_bottom_at": "near k = (0.46, 0.5, −0.12)", "valence_spin_splitting_meV": 0, "valence_spin_splitting_coefficient_α_eV_Å": 0.05, "conduction_spin_splitting_meV": 24, "conduction_spin_splitting_coefficient_α_eV_Å": 0.27}, "ground_state": {"method": "r²SCAN", "program": "dft", "energy_above_hull_meV_per_atom": 15, "magnetic_order": "none"}, "notes_on_the_results": {"notes": ["In so narrow a gap the coupling may have inverted the bands, which this calculation doesn't check.", "Without the coupling, neither edge is a threefold level that lies clear of the other bands, so no split-off energy is given.", "Spins at the valence edge: the band's two branches lie within 1 meV of each other. Near Γ they part by 2αk, with a linear coefficient α of 0.05 eV Å along [0 1 0], under 0.05 along [1 0 0], and next to nothing at right angles to both. The spins keep mostly to one axis, along [1 0 3]. Their component along it makes up 100% of their squared length, with each direction of k weighted by its splitting squared. But the spin–orbit field that splits the branches keeps less to one axis than the spins do, since they follow it more fully along some axes than along others. The field's share, which is the largest α² over the sum of α² along α's three principal axes, is 86%, and counts as the overall share. Rashba's pattern makes up 50% of the spins' squared length, with the same weights.", "Spins at the conduction edge: the band's two branches lie 24 meV apart. The edge lies 0.069 Å⁻¹ from the zone-boundary point k = (0.5, 0.5, 0), where time reversal makes them meet, and 7.0 meV lower than the band there. Near that point they part by 2αk, with a linear coefficient α of 0.27 eV Å roughly along [1 0 0], 0.18 along [0 1 0], and next to nothing at right angles to both. The edge's offset is partly in a direction with less splitting, and parts the levels only as 0.048 Å⁻¹ would at the largest α. The spins mix Rashba's pattern with Dresselhaus's. Their component along any one axis makes up at most 71% of their squared length, with each direction of k weighted by its splitting squared. Rashba's pattern makes up 46% of the spins' squared length, with the same weights.", "The remaining notes are on the crystal's structure and ground state.", "The ground state's band edges weren't searched for again with spin–orbit coupling, so its gap with that may be too wide."]}, "run_times": {"this_property": ["r²SCAN+SOC single point with band energies (24 atoms, 18 k-points, with a search for the band edges over many further k-points): 6.0 min on 16 vCPUs (AMD EPYC)."]}}